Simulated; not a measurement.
{"formula": "SrCoN3", "space_group": "Cmcm", "property": "magnetic ground state among collinear orders", "method": {"name": "r²SCAN", "program": "dft", "known_error": "On metals of V to Ni other than oxides and halides in our tests, it told rightly whether a magnet has a net moment or is an antiferromagnet in 82 of 96, made strong magnets' net moments 14% too large on average, and gave moments to 13 of 22 that have no magnetic order. Its competing phases and elements may have used any of our builds. Put on one zero, their energies agreed within 0.13 meV per atom in nine of ten, but about one magnetic run in fifty ended in another state."}, "notes": ["The moments are spins alone, and a site's is that within a sphere whose radius is about 0.4 of its atom's shortest bond.", "A label such as N1 counts that element's sites, in the structure's order.", "Plain r²SCAN's moments in the antiferromagnetic metals that we tested were about right where the measured ones are large, but 1 to 2 μB too high where those are about 2 μB or less. Plain r²SCAN also gives moments, small or large, to many metals that have no magnetic order."], "caution": "Some of these results are doubtful; see the notes after them.", "values": {"magnetic_order": "antiferromagnetic", "kind_of_order_is_decided_in_this_method": false, "net_moment_μB_per_formula_unit": 0.0, "site_moments_μB": {"Co": [1.36, -1.36], "N1": [0.34, -0.34], "N2": [0.04, -0.04]}, "list_of_orders": [{"order": "the ground state's order (spins opposed in none of the Co–Co pairs at 3.59 Å, all at 5.14 Å and all at 6.40 Å)", "energy_meV_per_magnetic_atom": -3.2}, {"order": "parallel spins", "energy_meV_per_magnetic_atom": 0}, {"order": "spins opposed in 1/4 of the Co–Co pairs at 3.59 Å, 1/4 at 5.14 Å and half at 6.40 Å", "energy_meV_per_magnetic_atom": 12.8}, {"order": "spins opposed in all of the Co–Co pairs at 3.59 Å, none at 5.14 Å and all at 6.40 Å", "energy_meV_per_magnetic_atom": 30}]}, "structure": {"cell": {"a": 3.965, "b": 12.164, "c": 5.591}, "sites": [["Sr", "4c", 0, 0.3869, 0.25], ["Co", "4c", 0, 0.0923, 0.25], ["N", "4a", 0, 0, 0], ["N", "8g", 0.1517, 0.6955, 0.25]], "relaxed_in": "r²SCAN", "starting_structure": "a calculated one from the Open Quantum Materials Database"}, "ground_state": {"method": "r²SCAN", "program": "dft", "energy_above_hull_meV_per_atom": 25}, "notes_on_the_results": {"notes": ["By their coarse meshes of k-points, the list's energies can be several meV off.", "The crystal lies 25 meV per atom above another structure of this formula, one from Alexandria in space group C2/m.", "The magnetic order is undecided, since the lowest states are too close to rank with confidence. One of them has a net moment of 1.7 μB per formula unit, and the values are for another. Spins are parallel out to 3.96 Å, and opposed in all of the Co–Co pairs at 5.14 Å and in none at 5.35 Å. The spins form alternating (100) layers, 2.0 Å apart. The pairs that N bridges at over 140° are Co–N–Co at 3.59 Å (180°), all parallel.", "This is the lowest state found from 16 collinear starts. The list's distances and energies, per Co, are from rougher runs with fewer k-points, on the structure relaxed from parallel spins. With the full k-points, and relaxed only where that promised a gain, this state lies 3.3 meV per Co below parallel spins. Relaxing this order promised next to no gain, so its structure is the one to which the parallel start relaxed. The list leaves out further states, from +37 up.", "The ground state's bands, in r²SCAN, touch or overlap only slightly, and that functional can close a real gap."]}}